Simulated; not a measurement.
{"formula": "Ca2MgPN", "space_group": "P4/mmm", "property": "effective masses", "method": {"name": "r²SCAN without spin–orbit coupling or phonons, as the bare bands' conductivity masses, averaged over each edge's carriers at 300 K", "program": "The DFT code and BoltzTraP2 26.3.1", "known_error": "Our tests don't cover masses that fail their checks, or that are from a gap under 0.1 eV."}, "notes": ["Carrier masses, by BoltzTraP2 on the DFT code's bands in r²SCAN without spin–orbit coupling, whose gap is 0.06 eV. They are averaged over the carriers in all of a band edge's valleys at 300 K, with one relaxation time. The figures in these notes are only a guide, and aren't given as values."], "caution": "Some of these results are doubtful; see the notes after them.", "structure": {"cell": {"a": 4.75, "c": 4.126}, "sites": [["Ca", "2e", 0, 0.5, 0.5], ["Mg", "1a", 0, 0, 0], ["P", "1c", 0.5, 0.5, 0], ["N", "1b", 0, 0, 0.5]], "relaxed_in": "r²SCAN", "starting_structure": "a calculated one from the Alexandria database"}, "values": {"electron_mass_mₑ": null, "hole_mass_mₑ": null}, "ground_state": {"method": "r²SCAN", "program": "dft", "energy_above_hull_meV_per_atom": 62, "magnetic_order": "none"}, "notes_on_the_results": {"notes": ["Electrons, whose edge lies at Γ: 0.091 mₑ in the ab plane and 0.27 along c, with a harmonic mean of 0.12. Their density-of-states mass, with all bands and valleys, is 0.11 mₑ. At the edge's own wavevector, the next band lies 1.72 eV higher. Among the states within 0.1 eV of the edge, that vertical distance falls to about 1.66 eV.", "Holes, whose edge lies at Γ: 0.84 mₑ in the ab plane and 0.13 along c, with a harmonic mean of 0.31. Their density-of-states mass, with all bands and valleys, is 0.43 mₑ. At the edge's own wavevector, the next band lies 0.30 eV lower. Among the states within 0.1 eV of the edge, that vertical distance falls to about 0.22 eV.", "With a gap under 0.1 eV the masses are unsure, since a slight error in the levels could close it, or change a light mass greatly.", "The remaining notes are on the crystal's structure and ground state.", "In r²SCAN, a gap as narrow as this crystal's is often half the real one, or less."]}, "run_times": {"this_property": ["r²SCAN single point with band energies, 6 runs (5 atoms, 448 k-points): from 8 s (bands at 62 k-points) to 12 s (bands at 165 k-points) on 4 vCPUs (AMD EPYC), summing to 58 s.", "BoltzTraP2, band interpolation and Boltzmann transport (5 atoms, 4 bands, 327 irreducible k-points): 21 s on 4 vCPUs (AMD EPYC).", "Together these used 5.3 vCPU-minutes."]}}